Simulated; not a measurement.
{"formula": "Tl2GeSe3", "space_group": "P-1", "property": "point defect", "of": {"defect": "N on Se's site", "site": ["Se", "2i", 0.2245, 0.9656, 0.4932]}, "method": {"name": "HSE06 supercell at one k-point, with the atoms held where r²SCAN+rVV10 left them after a search in PBEsol, and corrected for its size", "program": "VASP 6.6.1, with our DFT code for the band gap and the permittivities, and pydefect 0.10.1 for the correction", "known_error": "Only two deep acceptors' levels were checked, which were 0.06 and 0.13 eV deeper than measured; it binds localised holes less deeply than our study in r²SCAN, by up to 2 eV in the widest gaps."}, "notes": ["Only the nearest neighbours are listed, so longer bonds may be left out.", "The remaining notes are on the crystal's structure and ground state.", "The gap in r²SCAN+rVV10 is typically 20 to 30% too narrow, by our tests."], "structure": {"cell": {"a": 6.893, "b": 6.885, "c": 8.728, "alpha": 91.09, "beta": 110.97, "gamma": 113.61}, "sites": [["Tl", "2i", 0.1126, 0.4422, 0.3322], ["Tl", "2i", 0.2503, 0.1778, 0.8938], ["Ge", "2i", 0.4318, 0.0483, 0.3126], ["Se", "2i", 0.2245, 0.9656, 0.4932], ["Se", "2i", 0.2357, 0.7755, 0.0794], ["Se", "2i", 0.4842, 0.6025, 0.7353]], "relaxed_in": "r²SCAN+rVV10", "starting_structure": "a calculated one from the Materials Project"}, "values": {"host_band_gap_eV": 1.6, "stable_charges": [0, -1], "further_charges_may_be_stable": true, "transition_levels": [{"charges": "0/-1", "above_valence_band_eV": 0.04, "below_conduction_band_eV": 1.56}]}, "ground_state": {"method": "r²SCAN+rVV10", "program": "our DFT code", "energy_above_hull_meV_per_atom": 0, "magnetic_order": "none"}, "notes_on_the_results": {"notes": ["Charges from +1 to −1 were calculated, in a supercell of 48 atoms whose images lie 11.2 Å apart. There, at one mean-value k-point, away from Γ, VASP relaxed twelve defect structures with PBEsol, and then, with r²SCAN+rVV10, the best at each charge that the defect held. A relaxation stops, often at its first step in the second functional, once it is predicted to gain under 4 meV more in the first or 8 meV in the second, and that gain is counted. One that runs out of steps may have up to 50 meV left. The size correction (after Kumagai and Oba) uses a static permittivity of 15 to 28 by axis. Of three sites it is on the one that is lowest at a charge of −1, by 0.75 and 0.90 eV in PBEsol. Its other charges were started only there, and on another site its levels may differ.", "VASP then ran HSE06 on three of the defect's structures and on the perfect cell, with the atoms held. Those are the states that were stable in r²SCAN or might become so, and the hybrid hasn't tested any other charge. The valence-band top is the perfect cell's highest level, moved by r²SCAN's step from its k-point to the true top, and the gap of 1.6 eV is HSE06's by our DFT code. These values leave out spin–orbit coupling, which narrows the ground state's gap by 0.04 eV.", "As the Fermi level rises through the gap, the defect's charge goes from 0 to −1. (0/−1) lies 0.04 eV above the valence-band top and 1.56 eV below the conduction-band bottom. No positive state was found to be stable in the gap (but no starting structure put a second hole into the first one's distortion).", "Counting from the valence-band top, the study from r²SCAN+rVV10's energies, in the same gap, has (0/−1) at 0.09 eV. That study's energy at a charge of 0 isn't plain r²SCAN's, whose self-interaction tends to spread a carrier. The trapped hole's energy is taken from its orbital, as calculated in the same structure without that carrier.", "At a charge of −1, it has 2 Ge at 1.85 Å, where Se had 2 Ge at 2.41 Å, and lies 0.7 Å off the site. At a charge of 0, with one unpaired electron and 64% of the atoms' spin on one N, it has 2 Ge at 1.86 Å, where Se had 2 Ge at 2.41 Å, and lies 0.8 Å off the site."]}, "run_times": {"this_property": ["Our DFT code, r²SCAN single point (12 atoms, 36 k-points): 15 s on 4 vCPUs (AMD EPYC).", "Our DFT code, r²SCAN single point (12 atoms, 120 k-points): 12 s on 16 vCPUs (AMD EPYC).", "Our DFT code, r²SCAN single point with band energies, 3 runs (12 atoms, 36 k-points): from 11 s (bands at 75 k-points) to 15 s (bands at 106 k-points) on 16 vCPUs (AMD EPYC), summing to 39 s.", "Our DFT code, HSE06 single point with band energies (12 atoms, 48 k-points, bands at 5 k-points): 2.6 min on 32 vCPUs (Intel Xeon).", "Our DFT code, r²SCAN single point with band energies (12 atoms, 60 k-points, bands at 4 k-points): 34 s on 4 vCPUs (Intel Xeon).", "Our DFT code, r²SCAN DFPT Γ-point phonons, permittivity and Born charges with their ground state (12 atoms, 80 k-points, 180-point k-mesh for the density and further k-points of its own for the field's response): 2.4 min on 16 vCPUs (AMD EPYC).", "Our DFT code, r²SCAN DFPT Γ-point phonons with their ground state (12 atoms, 280 k-points): 3.2 min on 16 vCPUs (AMD EPYC).", "pydefect, finite-size charge corrections, 18 runs: 2 to 4 s each on 4 vCPUs, summing to 46 s.", "Its runs, timed or not, include those on the perfect crystal, and the semilocal search for the defect's structures."]}}